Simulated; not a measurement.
{"step": "CH3N(CH2)CH3* → CH3N(CH2)CH2* + H*", "face": "Ni₂Al₃(10-11)", "about": "Part of a network of reactions for the thermal atomic layer deposition of Ni2Al3 on itself. The slab was cut from the crystal at rev-vdW-DF2's lattice (a = 4.023, c = 4.895 Å), and is 8.5 Å thick, with its lowest 56% of atoms held and Al outermost. In rev-vdW-DF2 it had the lowest surface energy of 27 endings of 9 low-index faces that aren't polar, each in its smallest cell, at chemical potentials midway between those of the film's equilibria with its two neighbouring solids. In rev-vdW-DF2's tests of this slab with Cl, CO and an adatom, a finer k-mesh than the energies' moved an energy of adsorption by up to 0.01 eV (0.9%), a wider cell (where the site was the same) by 0.01 eV (0.9%), and more held layers by 0.04 eV (2.9%), where the percentages are of those energies' mean size.", "method": "Plane-wave PAW DFT in our DFT code. rev-vdW-DF2 made the structures and vibrations, from starts that learned potentials proposed, and r²SCAN+rVV10, optB88-vdW and RPBE are single points on those structures. optB88-vdW is close kin to rev-vdW-DF2, so their agreement shows little, and RPBE has no dispersion, so it binds large fragments too weakly. A star marks what is adsorbed. Each fragment is alone in its cell on a clean face, where a film that grows is crowded and rough. Energies are electronic, with no zero-point energy unless they say so. The slab is Al60Ni30, with its lowest 50 atoms held, in a cell of 1.21 nm² by 25 Å, with a dipole correction. Its k-mesh is 2×2 shifted for structures and 3×3 for energies, which are extrapolated from a Gaussian smearing of 0.2 eV. Each energy had a search for lower electronic states. rev-vdW-DF2's also tested for a magnet, and the other methods have spin only where it found one. Wavenumbers are with the slab held still, so by the reduced mass the stretch of a bond to one of its atoms is too low, by up to about half where that atom is much the lighter. Reactants and products are each at their lowest found, and apart, from runs that aren't among those timed here. Atoms count as bonded within 1.22 times the sum of their covalent radii plus 0.1 Å, and hollows of different stacking aren't told apart.", "search": "The learned potential PET-MAD began 18 scans and 40 guesses with the bonds half made, and refined the lowest, which it also tried at 24 other places. Another learned potential climbed from 32 copies of the lowest tops. DFT tried 2 of the lowest paths, and a lower one may exist. Moves between sites and conformers are taken to be faster than the step. One calculator jumped between all these structures, which is the likely cause of any warning on its trajectory's energy.", "known_errors": ["Against 15 barriers of small molecules on Ru, Rh, Ir and NiAl, derived from measurements (three are those of functionals that match molecular beams, one of them RPBE), the mean absolute error was 0.41 eV (46% of the mean size) in rev-vdW-DF2, 0.50 (55%) in r²SCAN+rVV10, 0.35 (39%) in optB88-vdW and 0.16 (18%) in RPBE. On average rev-vdW-DF2 put the 7 from the gas 0.56 eV (77%) too low, the 5 splittings on the surface 0.29 eV (31%) too low and the 3 recombinations 0.28 eV (22%) too high. In rev-vdW-DF2, 29 differences between them of over 0.2 eV (0.87 on average) were 58% off, and 86% had the right sign. So rev-vdW-DF2 missed our pass mark (0.2 eV and 25%, with differences under 50% off and 85% right in sign). RPBE met it. Trends between faces are barely tested. No measured case had a halogen, a precursor or a large ligand, or was on Mo or a silicide.", "A random 162 steps were searched again on PET-MAD alone, about three times as hard and from another seed. In rev-vdW-DF2 its top was over 0.1 eV lower (about 14% of a typical barrier) in 24, and that much higher in 11. Only 10 of the lower ones were converged saddles that lead to the products, and those were at most 0.5 eV lower.", "As a test of the program alone, VASP made r²SCAN+rVV10 single points on the same structures for 1099 steps of smaller fragments without spin. Its barriers differed from our DFT code's by a mean 0.004 eV (0.6% of their mean size), and by at most 0.03."], "outcome": "The top is a saddle that was converged on DFT's forces, with a negative curvature along its mode. DFT relaxations from its two sides gave the structures before and after it. Those could stop at 0.05 eV/Å, so either may be a shelf and no true minimum.", "top_above_the_reactants_eV": {"rev-vdW-DF2": 1.38, "r²SCAN+rVV10": 1.44, "optB88-vdW": 1.42, "RPBE": 1.49, "range": "0.11 eV, 8% of their mean size (0.06 eV without RPBE)"}, "reaction_energy_eV": {"rev-vdW-DF2": -0.43, "r²SCAN+rVV10": -0.45, "optB88-vdW": -0.51, "RPBE": -0.36, "range": "0.15 eV, 34% of their mean size (0.08 eV without RPBE)", "signs": "agree"}, "rates": {"about": "By transition-state theory, at kT/h over the highest in free energy of the top and the two sides, with no tunnelling, diffusion or count of equivalent paths. Where two fragments meet, a constant is per site, and is to be multiplied by both coverages. The adsorbate's atoms vibrate harmonically on a rigid slab, with imaginary modes and those under 50 cm⁻¹ raised to that, which understates the entropy of what is loosely bound.", "°C": [200, 300, 400], "forward": {"rev-vdW-DF2_zero_point_change_to_the_top_eV": -0.2, "rev-vdW-DF2_prefactor_over_the_top_at_300_°C_per_s": "2.6e+12", "log10_rate_constant_per_s": {"rev-vdW-DF2": [-0.1, 2.1, 3.7], "r²SCAN+rVV10": [-0.8, 1.6, 3.2], "optB88-vdW": [-0.6, 1.8, 3.4], "RPBE": [-1.4, 1.1, 2.8], "range": [1.3, 1.0, 0.9], "range_without_RPBE": [0.7, 0.5, 0.5]}}, "backward": {"rev-vdW-DF2_zero_point_change_to_the_top_eV": -0.04, "rev-vdW-DF2_prefactor_over_the_top_at_300_°C_per_s": "6.4e+12", "log10_rate_constant_per_s": {"rev-vdW-DF2": [-6.0, -2.7, -0.4], "r²SCAN+rVV10": [-6.9, -3.4, -1.0], "optB88-vdW": [-7.3, -3.7, -1.3], "RPBE": [-6.5, -3.1, -0.7], "range": [1.3, 1.0, 0.9], "range_without_RPBE": [1.3, 1.0, 0.9]}}}, "in_rev-vdW-DF2": {"apart": {"CH3N(CH2)CH3*": "C to 1 Al; N to 1 Al", "CH3N(CH2)CH2*": "C to 1 Al (×2); N to 1 Al", "H*": "H to 1 Al"}, "along_the_path": {"before": {"eV_against_the_top_on_the_structures_mesh": -1.4, "parting_C5–H7_Å": 1.1, "bonded": "C to 1 Al; N to 1 Al"}, "top": {"eV_against_the_top_on_the_structures_mesh": 0.0, "parting_C5–H7_Å": 1.54, "bonded": "C to 1 Al (×2); N to 1 Al; H to 2 Al"}, "after": {"eV_against_the_top_on_the_structures_mesh": -1.22, "parting_C5–H7_Å": 2.63, "bonded": "C to 1 Al (×2); N to 1 Al; H to 2 Al"}}, "at_the_top": {"bonds_to_the_slab_Å": {"C1–Al(s)": [2.06], "N4–Al(s)": [2.07], "C5–Al(s)": [2.31], "H7–Al(s)": [1.8, 1.99]}, "own_bonds_Å": {"C1–N4": 1.52, "N4–C5": 1.49, "N4–C9": 1.49}, "bader_charge_e": -1.69, "bader_charges_e": {"C1": -0.35, "N4": -1.12, "C5": -0.08, "C9": 0.29}, "work_function_eV": {"clean": 3.87, "with_it": 3.39}, "largest_move_of_a_slab_atom_Å": 0.25, "wavenumbers_cm-1": "1389i 126 136 172 217 269 300 363 426 497 565 599 678 736 793 926 991 1051 1082 1102 1150 1198 1239 1294 1386 1397 1420 1430 1434 2887 2910 2921 2941 2968 2998 3014", "structure_Å": "C1 0.00 0.00 2.07; H2 -1.01 -0.18 2.48; H3 0.54 0.64 2.79; N4 0.69 -1.35 2.02; C5 2.17 -1.23 2.16; H6 2.42 -0.65 3.07; H7 2.54 0.02 1.33; H8 2.60 -2.24 2.27; C9 0.18 -2.24 3.10; H10 0.66 -3.22 3.03; H11 -0.91 -2.37 2.97; H12 0.39 -1.79 4.09; Al(s) -0.23 0.79 0.18; Al(s) 0.34 -2.05 0.10; Al(s) 3.14 -1.13 0.06; Al(s) 2.41 1.44 -0.06"}}, "run_times": ["a search for a fragment's poses with the learned potential PET-MAD (102 atoms): 772 s on 16 vCPUs (Intel Xeon).", "a search for a step's saddles with the learned potential PET-MAD (102 atoms): 1,374 s on 16 vCPUs (Intel Xeon).", "rev-vdW-DF2 search for a saddle and its ends in our DFT code, with the learned potential PET-MAD choosing the steps (102 atoms): 460 s on 16 vCPUs (AMD EPYC).", "rev-vdW-DF2 relaxation of a slab in our DFT code (90 atoms): 31 s on 16 vCPUs (AMD EPYC).", "rev-vdW-DF2 single point on a slab in our DFT code, with a search for lower electronic states, 3 runs (90 to 102 atoms): 43 to 650 s each on 16 vCPUs (AMD EPYC, Intel Xeon).", "r²SCAN+rVV10 single point on a slab in our DFT code, with a search for lower electronic states, 2 runs (90 to 102 atoms): 135 to 148 s each on 16 vCPUs (AMD EPYC).", "optB88-vdW single point on a slab in our DFT code, with a search for lower electronic states, 2 runs (90 to 102 atoms): 32 to 50 s each on 16 vCPUs (AMD EPYC).", "RPBE single point on a slab in our DFT code, with a search for lower electronic states, 2 runs (90 to 102 atoms): 42 to 47 s each on 16 vCPUs (AMD EPYC).", "searches for saddles and their ends with a learned potential, and not DFT (102 atoms): 13 s on one shared H100.", "rev-vdW-DF2 force constants of an adsorbate by finite differences in our DFT code, 2 runs (102 atoms): 574 to 603 s each on 16 vCPUs (AMD EPYC)."]}